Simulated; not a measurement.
{"fragment": "NO", "formula": "NO", "covered_by": "Cl*, 6 in the cell, or 5.9 a nm²", "face": "Ru(0001)", "about": "Part of a network of reactions for the thermal atomic layer deposition of Ru on itself. The slab was cut from the crystal at rev-vdW-DF2's lattice (a = 2.711, c = 4.276 Å), and is 6.4 Å thick, with its lowest 50% of atoms held. In rev-vdW-DF2's tests of this slab with Cl, CO and an adatom, a finer k-mesh than the energies' moved an energy of adsorption by up to 0.01 eV (0.5%), a wider cell (where the site was the same) by 0.01 eV (0.6%), and more held layers by 0.07 eV (3.3%), where the percentages are of those energies' mean size.", "method": "Plane-wave PAW DFT in our DFT code. rev-vdW-DF2 made the structures and vibrations, from starts that learned potentials proposed, and r²SCAN+rVV10, optB88-vdW and RPBE are single points on those structures. optB88-vdW is close kin to rev-vdW-DF2, so their agreement shows little. RPBE has no dispersion, so it binds large fragments too weakly, to the slab and to each other. A star marks what is adsorbed. Energies are electronic, with no zero-point energy unless they say so. PET-MAD ran with D3 dispersion. The slab is Ru64, with its lowest 32 atoms held, in a cell of 1.02 nm² by 22.5 Å, with a dipole correction. Its k-mesh is 2×2 shifted for structures and 3×3 shifted for energies, which are extrapolated from a Gaussian smearing of 0.2 eV. Each energy had a search for lower electronic states. rev-vdW-DF2's also tested for a magnet, and the other methods have spin only where it found one. In a bond or a structure the slab's atoms are marked (s) and the layer's (l), and z is from the slab's highest atom under the layer alone. Atoms count as bonded within 1.22 times the sum of their covalent radii plus 0.1 Å, and hollows of different stacking aren't told apart. Wavenumbers are with the slab held still, so by the reduced mass the stretch of a bond to one of its atoms is too low, by up to about half where that atom is much the lighter. The layer is held still too, so the stretch of a heavy atom's bond to one of its light atoms can be several times too low. The layer's copies are spectators, and whatever the equation names is added to them. Every structure has that same count, which stay whole on the slab but are arranged anew, and its energy is taken against the layer alone, as its own search arranged it, which needn't be the lowest way. What is added can squeeze the spectators into the rest of a small cell, which can cost more than on a wide face at this coverage. Only a metal atom that is added, bare or in a complex, may bond to spectators, and not if one of its ligands is their like. Any other bond to one counts as another species, and so as another step. Whether such a layer would form, or last at a process's temperature, isn't tested here.", "the_layer_alone_in_rev-vdW-DF2": {"copies_by_their_bonds": {"Cl to 3 Ru": 4, "Cl to 2 Ru": 2}}, "known_errors": ["Against 9 binding energies of H, O and small molecules on Ru, Rh and Ir, derived from measurements, the mean absolute error was 0.33 eV (29% of the mean size) in rev-vdW-DF2, 0.49 (43%) in r²SCAN+rVV10, 0.33 (29%) in optB88-vdW and 0.29 (25%) in RPBE. In rev-vdW-DF2, all of them were too strong. RPBE's error is mostly that of NH₃ and two alkanes, which it binds too weakly or not at all. In rev-vdW-DF2, 7 differences between them of over 0.2 eV (0.61 on average) were 25% off, and 100% had the right sign. So rev-vdW-DF2 missed our pass mark (0.2 eV and 25%, with differences under 50% off and 85% right in sign). Trends between faces are barely tested. No measured case had a halogen, a precursor or a large ligand, or was on Mo or a compound.", "That check is of clean faces. Among spectators only two values were checked, water's binding among O on Ru and CO's barrier to burning among O on Rh (with 0.44 of a layer, against the measured 0.5), and the mean absolute error was 0.18 eV (20% of the mean size) in rev-vdW-DF2, 0.33 (37%) in r²SCAN+rVV10, 0.18 (21%) in optB88-vdW and 0.27 (30%) in RPBE. These are too few for a pass.", "A lower arrangement may exist. A fragment that is no step's reactant has seldom had such a start.", "Of 161 random states and tops on covered faces, a search twice as long from another seed found one lower by over 0.1 eV for 29 (18%), by 1.12 eV at most, and only a higher one for 25. It found one for 1 of the 2 that had none.", "In 14 random cases with no spin in the narrower cells, VASP's r²SCAN+rVV10 gave the saddles' heights over their two ends within 0.008 eV of this program's on average (1.0% of their mean size), and 0.04 eV at worst."], "search": "The learned potential PET-MAD relaxed 72 starts, and then 32 changes to the lowest. Another learned potential relaxed the lowest again. DFT relaxed 5 of the proposed structures.", "reaction": "NO(g) → NO*", "its_energy_eV": {"covered": {"rev-vdW-DF2": -2.65, "r²SCAN+rVV10": -2.62, "optB88-vdW": -2.66, "RPBE": -2.15, "range": "0.51 eV, 20% of their mean size (0.04 eV without RPBE)", "signs": "agree"}, "clean": {"rev-vdW-DF2": -2.86, "r²SCAN+rVV10": -2.9, "optB88-vdW": -2.79, "RPBE": -2.18}}, "rise_from_the_clean_face_eV": {"rev-vdW-DF2": 0.22, "r²SCAN+rVV10": 0.28, "optB88-vdW": 0.13, "RPBE": 0.03, "range": "0.25 eV, 152% of their mean size (0.15 eV without RPBE)", "signs": "too near zero to tell"}, "in_rev-vdW-DF2": {"bonded": "N to 1 Ru", "bonded_on_the_clean_face": "N to 3 Ru", "bonds_to_the_slab_Å": {"N1–Ru(s)": [1.76]}, "own_bonds_Å": {"N1–O2": 1.17}, "bader_charge_e": -0.29, "bader_charges_e": {"N1": 0.07, "O2": -0.36}, "work_function_eV": {"the_layer_alone": 5.26, "with_it": 5.4}, "wavenumbers_cm-1": "62 62 431 435 516 1778", "to_the_nearest_spectators_Å": ["N1–Cl(l) 3.64", "N1–Cl(l) 3.64", "N1–Cl(l) 3.65"], "structure_Å": "N1 0.00 0.00 2.02; O2 -0.01 0.00 3.19; Ru(s) 0.00 0.00 0.27; Cl(l) 0.74 -3.57 2.05; Cl(l) 2.73 2.41 2.05; Cl(l) -3.46 1.15 2.05"}, "run_times": ["a search for a fragment's layers with the learned potential PET-MAD (77 atoms): 969 s on 16 vCPUs (AMD EPYC).", "anneals by molecular dynamics, and relaxations with a learned potential, and not DFT (70 atoms): 92 s on one shared H100.", "relaxations with a learned potential, and not DFT, 2 runs (70 to 72 atoms): 1 to 2 s each on one shared H100.", "rev-vdW-DF2 relaxation of a slab in our DFT code, 10 runs (70 to 72 atoms): 33 to 196 s each on 16 vCPUs (AMD EPYC, Intel Xeon).", "rev-vdW-DF2 single point on a slab in our DFT code, with a search for lower electronic states, 3 runs (70 to 72 atoms): 41 to 258 s each on 16 vCPUs (AMD EPYC, Intel Xeon).", "a search for a fragment's poses with the learned potential PET-MAD (66 atoms): 95 s on 16 vCPUs (AMD EPYC).", "a search for a fragment's poses among spectators with the learned potential PET-MAD (72 atoms): 202 s on 16 vCPUs (AMD EPYC).", "r²SCAN+rVV10 single point on a slab in our DFT code, with a search for lower electronic states, 2 runs (70 to 72 atoms): 159 to 249 s each on 16 vCPUs (Intel Xeon).", "optB88-vdW single point on a slab in our DFT code, with a search for lower electronic states, 2 runs (70 to 72 atoms): 43 to 62 s each on 16 vCPUs (AMD EPYC).", "RPBE single point on a slab in our DFT code, with a search for lower electronic states, 2 runs (70 to 72 atoms): 26 to 34 s each on 16 vCPUs (AMD EPYC).", "rev-vdW-DF2 force constants of an adsorbate by finite differences in our DFT code (72 atoms): 327 s on 16 vCPUs (Intel Xeon)."]}